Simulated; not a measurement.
{"formula": "Y2Cu2O2TeSe", "space_group": "P4mm", "property": "Pockels effect", "method": {"name": "r²SCAN perturbation theory for χ⁽²⁾, the Raman tensors, the Born charges and the vibrations at Γ, in a clamped cell at 0 K and at low optical frequency", "program": "The DFT code, with our own scripts for combining those by Veithen, Gonze and Ghosez's formula", "known_error": "In our tests on ten bulk crystals with gaps over 1.5 eV in r²SCAN, a main entry was typically 16% from the measured one and 0.6 to 1.3 times it, but three or four times off against films of AlN and GaN, and other entries were rougher."}, "notes": ["r is in Voigt's notation, with x, y and z along a, b and c. Symmetry gives the entries that aren't listed, and all change sign in the inverted crystal.", "Each largest value is over all polarisations of the light and directions of the field. The field's sense, which isn't given, is the one that makes r positive, and its parts' signs follow that.", "A field E changes the refractive index n by −n³rE/2.", "Copper's filled 3d levels lie too high in r²SCAN, which often makes the gap far too narrow, so the electrons' response may be several times too large.", "The values leave out spin–orbit coupling.", "The remaining notes are on the crystal's structure and ground state.", "r²SCAN puts Cu's and Ag's filled d levels too high, so such a compound's gap is typically 0.6 to 1.1 eV too narrow, and can close.", "With spin–orbit coupling a gap in r²SCAN is usually too narrow, so it needn't be nearer the real one than the gap without."], "values": {"largest_r_pm_per_V": 1.42, "largest_n3r_pm_per_V": 24.8, "largest_n3r_over_the_permittivity_along_the_field_pm_per_V": 1.64, "of_the_largest_r": {"light_polarised": "along c", "field": "along c", "electrons_part_pm_per_V": 0.33, "ions_part_pm_per_V": 1.08, "clamped_permittivity_along_the_field": 15.1, "vibrations_that_give_most": [{"frequency_cm-1": 170, "part_pm_per_V": 0.71, "kinetic_energy": "79% on Se and 11% on Cu"}, {"frequency_cm-1": 100, "part_pm_per_V": 0.4, "kinetic_energy": "54% on Y, 26% on Cu and 11% on Te"}, {"frequency_cm-1": 149, "part_pm_per_V": -0.24, "kinetic_energy": "58% on Te and 39% on Cu"}]}, "r_pm_per_V": {"r33": 1.42, "r51": 0.79, "r13": -0.06}, "electrons_parts_pm_per_V": {"r33": 0.33, "r51": -0.09, "r13": -0.07}, "ions_parts_pm_per_V": {"r33": 1.08, "r51": 0.87, "r13": 0.02}, "refractive_indices_for_light_polarised": {"across c": 2.809, "along c": 2.596}}, "structure": {"cell": {"a": 3.929, "c": 9.057}, "sites": [["Y", "1a", 0, 0, 0], ["Y", "1b", 0.5, 0.5, 0.241], ["Cu", "2c", 0.5, 0, 0.6492], ["O", "2c", 0.5, 0, 0.1207], ["Te", "1a", 0, 0, 0.4505], ["Se", "1b", 0.5, 0.5, 0.8176]], "relaxed_in": "r²SCAN", "starting_structure": "a calculated one from the Open Quantum Materials Database"}, "ground_state": {"method": "r²SCAN", "program": "dft", "energy_above_hull_meV_per_atom": 67, "magnetic_order": "none"}, "notes_on_the_results": {"notes": ["The electrons' response keeps r²SCAN's own gap, which is about 1.6 eV on its k-mesh, though a mesh can miss the band edges. The cell is clamped, as above its acoustic resonances, so the part that a piezoelectric strain adds is left out.", "The product n³r is largest for about the same light and field as r.", "The ratio of n³r to the clamped permittivity along the field is largest for about the same light and field as r."]}, "run_times": {"this_property": ["r²SCAN DFPT Raman tensors and χ⁽²⁾ with their ground state (8 atoms, 108 k-points, 605-point k-mesh for the density and further k-points of its own for the field's response): 1.9 min on 16 vCPUs (AMD EPYC).", "r²SCAN DFPT Γ-point phonons, permittivity and Born charges with their ground state (8 atoms, 100 k-points, further k-points of its own for the field's response): 30 s on 16 vCPUs (AMD EPYC).", "Together these used 38 vCPU-minutes."]}}